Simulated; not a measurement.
{"formula": "Ag2In2SeS3", "space_group": "C2", "property": "point defect", "of": {"defect": "Sn on In's site"}, "method": {"name": "r²SCAN+rVV10 supercell at one k-point, searched from several starting structures in PBEsol, corrected for its size, and set against HSE06's band edges", "program": "VASP 6.6.1, with our DFT code for the band edges and the permittivity, and pydefect 0.10.1 for the correction", "known_error": "Twenty donors' levels were 0.15 eV from measured ones on average, but the seven deeper than 0.1 eV were 0.4 off and the worst 1.4; formation energies were 0.5 eV off for Schottky and Frenkel pairs, nearly all in halides, and a like calculation of neutral oxygen vacancies was 0.8 eV off."}, "notes": ["Charges from +1 to −1 were calculated, in a supercell of 48 atoms whose images lie 10.9 Å apart. There, at one mean-value k-point, away from Γ, VASP relaxed nine defect structures with PBEsol, and then, with r²SCAN+rVV10, the best at each charge that the defect held. A relaxation stops, often at its first step in the second functional, once it is predicted to gain under 4 meV more in the first or 8 meV in the second, and that gain is counted. One that runs out of steps may have up to 50 meV left. The size correction (after Kumagai and Oba) uses a static permittivity of 9.8 to 10.5 by axis.", "Only the nearest neighbours are listed, so longer bonds may be left out.", "The remaining notes are on the crystal's structure and ground state.", "r²SCAN+rVV10 puts Cu's and Ag's filled d levels too high, so such a compound's gap is typically 0.6 to 1.1 eV too narrow, and can close."], "caution": "Some of these results are doubtful; see the notes after them.", "values": {"host_band_gap_eV": 1.34, "stable_charges": [1, 0], "further_charges_may_be_stable": true, "transition_levels": [{"charges": "+1/0", "above_valence_band_eV": null, "below_conduction_band_eV": null}], "formation_energy_with_fermi_level_at_valence_band_top_eV": {"+1": -0.37, "0": null, "-1": 2.44}, "formation_energy_with_fermi_level_in_mid_gap_eV": 0.3, "growth_for_these_energies": {"favours_the_defect": "most", "chemical_potentials_from_elements_at_0_K_eV": {"Sn": -0.76, "In": -1.25}, "in_equilibrium_with": ["the phases into which the crystal would decompose, in its place", "elemental Ag", "solid Ag₂Se from the Materials Project", "solid AgIn₅S₈ from the Materials Project", "solid AgInSe₂ from the Materials Project", "solid AgInSnS₄ from the Materials Project"]}}, "structure": {"cell": {"a": 12.827, "b": 5.879, "c": 5.974, "beta": 117.4}, "sites": [["Ag", "4c", 0.1346, 0, 0.8647], ["In", "4c", 0.1251, 0.4866, 0.377], ["Se", "2a", 0, 0.7459, 0], ["S", "2b", 0, 0.2502, 0.5], ["S", "4c", 0.2479, 0.2338, 0.2631]], "relaxed_in": "r²SCAN+rVV10", "starting_structure": "a calculated one from the Open Quantum Materials Database"}, "ground_state": {"method": "r²SCAN+rVV10", "program": "our DFT code", "energy_above_hull_meV_per_atom": 7, "magnetic_order": "none"}, "notes_on_the_results": {"notes": ["Aligned by the mean electrostatic potential, HSE06's valence-band top lies 0.43 eV below r²SCAN+rVV10's, and its conduction-band bottom 0.23 eV above r²SCAN+rVV10's, whose gap is 0.68 eV with the supercell's settings. Unless it is said below, a deep level stays put while those edges move, so its depth changes by that edge's shift.", "The level (+1/0) isn't settled: at a charge of 0, the search for a trapped electron found only one that has at most a quarter of its orbital on any one atom, and whose depth this method can't give. It isn't known whether the defect can turn negative.", "At a charge of +1, it has 3 S at 2.43 Å and 1 Se at 2.55 Å, where In had 3 S at 2.48 Å and 1 Se at 2.58 Å.", "At a charge of −1 it or the atoms near it can rearrange, but the best such structure that was found misses being stable by 0.15 eV where it comes nearest: it has 3 S at 2.69 to 2.76 Å and 1 Se at 2.82 Å, where In had 3 S at 2.48 Å and 1 Se at 2.58 Å, and lies 0.7 Å off the site.", "These energies put the crystal 7 meV per atom above its competing phases of other formulas, which is within the functional's error, so it is taken as level with them, which narrows the chemical potentials' range or fixes them.", "These further numbers aren't settled. By r²SCAN+rVV10's own states, at +1, 0 and −1, (+1/0) lies 0.05 eV inside the conduction band. At a charge of 0 the search for a trapped electron found one that is bound by 0.02 eV, but only 24% of it lies on its leading atom. The distortion that traps the electron costs 0.45 eV, so that its light would peak at 0.87 eV.", "These numbers aren't settled, and are only for information. With the Fermi level at the valence-band top, the formation energy came out at 0.95 eV or less at a charge of 0. A bound isn't a run's energy, but that of the next charge with a weakly bound carrier added.", "With the Fermi level less than 0.37 eV above the valence-band top its energy is below zero, so it would form until it had pushed the Fermi level back."]}, "run_times": {"this_property": ["Our DFT code, r²SCAN single point, 2 runs (8 atoms): 11 s (48 k-points) and 28 s (200 k-points) on 4 vCPUs (AMD EPYC).", "Our DFT code, r²SCAN single point with band energies (8 atoms, 128 k-points, bands at 194 k-points): 14 s on 16 vCPUs (AMD EPYC).", "Our DFT code, r²SCAN single point with band energies, 2 runs (8 atoms): 16 s (128 k-points, bands at 5 k-points) and 19 s (5×5×5 k-mesh, bands at 4 k-points) on 4 vCPUs (AMD EPYC).", "Our DFT code, HSE06 single point with band energies (8 atoms, 75 k-points, bands at 1 k-point): 1.7 min on 16 vCPUs (AMD EPYC).", "Our DFT code, r²SCAN DFPT Γ-point phonons, permittivity and Born charges with their ground state (8 atoms, 200 k-points, further k-points of its own for the field's response): 1.9 min on 16 vCPUs (AMD EPYC).", "pydefect, finite-size charge corrections, 13 runs: 2 to 3 s each on 4 vCPUs (AMD EPYC), summing to 32 s.", "Its runs, timed or not, include those on the perfect crystal, and any on an element, but not those behind its hull of competing phases."]}}